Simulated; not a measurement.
{"formula": "MgNb2S4", "space_group": "Pnnm", "property": "surface energy and band edges", "of": {"face": "(1 0 0)", "termination": "half a plane of MgNb2, with 2 S at 0.98 Å, 2 S at 1.87 Å, MgNb2 at 2.87 Å and 2 S at 3.88 Å beneath it as cut"}, "method": {"name": "r²SCAN on a slab, with HSE06 for the band edges that are marked so", "program": "dft", "known_error": "In our tests on ten faces, ionisation energies were on average 0.4 eV off in HSE06 and 0.8 in r²SCAN, and up to 1.1 and 1.7 too low (MgO), and seven faces' affinities 0.3 and 0.4 eV off on average, and up to 0.9 and 1.2; the surface energy is untested."}, "notes": ["The band edges given are the crystal's own.", "The surface stress is rough: in our test on one face of a metal, it went from 0.8 to 1.9 N/m with the mesh and the thickness.", "The cut leaves half of one plane on each side, and a face that ends in a whole plane can have very different values.", "The slab is bare and stoichiometric. A learned potential (PET-OMat) chose its cut and starting positions, from which r²SCAN relaxed it, with its middle held. A reconstruction may have been missed."], "caution": "Some of these results are doubtful; see the notes after them.", "structure": {"cell": {"a": 5.802, "b": 12.895, "c": 3.386}, "sites": [["Mg", "2a", 0, 0, 0], ["Nb", "4g", 0.0077, 0.2519, 0], ["S", "4g", 0.3273, 0.8714, 0], ["S", "4g", 0.3261, 0.6275, 0]], "relaxed_in": "r²SCAN", "starting_structure": "a guess, made by putting other elements into another crystal's structure, and relaxing or resizing it with learned potentials", "slab": {"atoms": 84, "thickness_A": 17.4, "surface_cell": {"a": 6.77, "b": 12.89, "gamma": 90.0}}}, "values": {"surface_energy_J_per_m2": 1.39, "ionisation_energy_eV": 4.07, "electron_affinity_eV": 3.44, "ionisation_energy_hse06_eV": 4.08, "electron_affinity_hse06_eV": 3.14, "work_function_eV": 4.0, "gap_at_face_eV": 0.0, "tensile_surface_stress_averaged_over_directions_N_per_m": 0.1, "outer_atoms_move_out_from_slab_middle_A": {"Nb": -0.22, "Mg": -1.92}}, "ground_state": {"method": "r²SCAN", "program": "dft", "energy_above_hull_meV_per_atom": 0, "magnetic_order": "none"}, "notes_on_the_results": {"notes": ["Relaxing forms new Mg–S bonds of 2.41 Å in place of severed ones.", "It moves Mg atoms by up to 1.9 Å, so the values are of a face that has rearranged, and may no longer end as it was cut.", "The face has states of its own at the Fermi level. Moments or a larger reconstruction could open a gap and lower the energy.", "HSE06 was run on a mesh that is coarse for a slab with no gap, so its band edges are less sure.", "The cut breaks 9.2 Nb–S (2.48 to 2.51 Å) and 6.9 Mg–S (2.52 to 2.57 Å) bonds per nm², besides 9.2 Nb–Nb (3.36 Å) contacts, for the two new faces together.", "Another cut of this face gives 1.61 J/m².", "The remaining notes are on the crystal's structure and ground state.", "At its size, the gap in r²SCAN is typically 20 to 40% too narrow, by our tests, and can be under half the real one."]}, "run_times": {"this_property": ["The learned potential PET-OMat, first guess at the structure, which DFT may not use (14 atoms): 10 s on 4 vCPUs (AMD EPYC).", "The learned potential PET-OMat, screening and relaxations of candidate slabs, 3 runs (at most 128 atoms): from 60 s (1 face) to 4.7 min (15 faces) on 16 vCPUs, summing to 7.1 min.", "r²SCAN relaxation in a fixed cell, 11 runs (cell with vacuum): from 14 s (28 atoms, 14 k-points, 6 steps) to 84 s (70 atoms, 22 k-points, 5 steps) on 16 vCPUs, summing to 8.9 min.", "r²SCAN single point, 14 runs: from 8 s (28 atoms, 25 k-points, cell with vacuum) to 4.2 min (70 atoms, 48 k-points, cell with vacuum) on 16 vCPUs, summing to 14 min.", "r²SCAN single point, 2 runs (28 atoms, cell with vacuum): 30 s (9 k-points) and 52 s (12 k-points) on 4 vCPUs (Intel Xeon).", "r²SCAN single point with band energies (56 atoms, 25 k-points, bands at 13 k-points, cell with vacuum): 70 s on 16 vCPUs (Intel Xeon).", "r²SCAN single point with band energies, 2 runs (14 atoms, bands at 1 k-point): 13 s (64 k-points) and 14 s (135 k-points) on 4 vCPUs (Intel Xeon).", "HSE06 single point with band energies (14 atoms, 64 k-points, bands at 4 k-points): 29 s on 16 vCPUs (AMD EPYC).", "HSE06 single point (14 atoms, 64 k-points): 54 s on 16 vCPUs (AMD EPYC).", "HSE06 single point, 4 runs (cell with vacuum): from 59 s (28 atoms, 9 k-points) to 4.7 min (56 atoms, 6 k-points) on 16 vCPUs, summing to 9.8 min.", "Together these used 11 vCPU-hours.", "These runs were for 4 cuts of its faces together."]}}